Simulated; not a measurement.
{"property": "energy of a planar fault", "host": "AlAs", "host_structure": "zinc-blende", "fault": "coherent twin boundary on (1 1 1)", "condition": "+3% of normal strain", "series": ["The coherent twin boundary on (1 1 1) in zinc-blende AlAs, by normal strain"], "definition": "The energy is the excess over the perfect crystal, for each unit of the fault's area. The twin is a rotated one, which keeps the crystal's polarity. The strain lies along the normal, with the plane's lattice held. Every functional's energy is at r²SCAN's constant normal stress, and counts the work done against that, which is most of the strain's effect, so their agreement on it says little.", "method": "r²SCAN, with plane waves and PAW, in a periodic cell of 40 atoms with no vacuum, and two boundaries in its 68 Å. The stacking defines the structure, so none was searched for. The atoms and the cell relaxed along the normal, keeping the threefold symmetry. The plane waves faded out smoothly about a cutoff of 390 eV, with Gaussian smearing of 0.01 eV, and energies are taken to zero width. It was relaxed on 7×7×1 k-points, and its energy is on 12×12×1. The DFT code's search for lower electronic states ran on each final structure, and included magnetic ones. HSE06, PBEsol and LDA repeated it as single points on r²SCAN's structures, at 300, 300 and 300 eV. The structures were scaled by 0.999 for PBEsol and 0.991 for LDA, which brings the pure host to that functional's own volume. HSE06 took the coarser mesh, and its energies add r²SCAN's change from that to the finer one. TASK gave band edges alone. There is no spin–orbit coupling, and no vibration or temperature. Neighbours are listed out to 3.00 Å, or to 1.22 times the nearest one's distance if that is more.", "known_errors": "Against measured intrinsic, I2 and single Shockley faults in 20 semiconductors, the median error was 10% (6 mJ/m²) in r²SCAN, 11% in HSE06, 18% in PBEsol and 29% in LDA. r²SCAN missed by a factor of 1.7 to 4.6 in ZnO, where it was low, and in GaN, InN, BeO, ZnS and ZnSe, where it was high. Other stackings' energies weren't checked. Cells half as long again moved 14 faults' energies by 1.2 mJ/m² (0.5%) on average, and at most by 9 (2.5%). The effect of strain or of carriers hasn't been checked against measurements.", "fault_energy_mJ_per_m2": {"r2SCAN": 7.6, "HSE06": 6.8, "PBEsol": 4.1, "LDA": 4.4}, "agreement": "The methods agree on the sign. They span 3.5, or 61% of their mean size.", "band_edges": {"about": "These are one-electron levels of the repeated cell, with no exciton. Each shift is from the perfect crystal's edge, aligned by the atoms' potentials midway between faults, and a narrowing over the gap means that the bands overlap. r²SCAN looked for the edges at the crystal's valleys and along lines of the plane's zone, and the other functionals took its best k-points, which are in the cell's first two reciprocal vectors. A share is a level's within 4 Å of a fault's middle, where 20% of the atoms lie. A level that the fault binds weakly or repels depends on the faults' spacing, and on the field that their steps of potential leave between them. A shift away from the gap comes from the repetition, and a lone fault has none. Against 12 measured falls of an exciton's energy at stacking faults, HSE06's narrowing had a median error of 23% (0.03 eV). It was within 15% for six of seven faults in 4H-SiC and 78% too large for the (4,1) fault, and 31 to 52% too small in GaN, ZnO and GaAs. Other boundaries' levels weren't checked. Cells half as long again moved five narrowings by 0.02 eV (14%) on average, and more than doubled 3C-SiC's, which is polar.", "HSE06": {"perfect_gap_eV": 2.033, "narrowing_eV": -0.042, "last_filled_level": {"shift_eV": 0.012, "share_near_a_fault": 0.31, "k_in_the_plane": [0.0, 0.0]}, "first_empty_level": {"shift_eV": 0.053, "share_near_a_fault": 0.11, "k_in_the_plane": [0.5, 0.0]}}, "r2SCAN": {"perfect_gap_eV": 1.75, "narrowing_eV": -0.042, "last_filled_level": {"shift_eV": 0.01, "share_near_a_fault": 0.3, "k_in_the_plane": [0.0, 0.0]}, "first_empty_level": {"shift_eV": 0.052, "share_near_a_fault": 0.11, "k_in_the_plane": [0.5, 0.0]}}, "TASK": {"perfect_gap_eV": 2.411, "narrowing_eV": -0.05, "last_filled_level": {"shift_eV": 0.009, "share_near_a_fault": 0.29, "k_in_the_plane": [0.0, 0.0]}, "first_empty_level": {"shift_eV": 0.059, "share_near_a_fault": 0.09, "k_in_the_plane": [0.5, 0.0]}}, "agreement_on_the_narrowing": "The methods agree on the sign. They span 0.008, or 18% of their mean size."}, "rise_in_an_electron's_potential_energy_across_the_fault_towards_the_cation_face_eV": {"r2SCAN": 0.017, "HSE06": 0.019, "PBEsol": 0.017, "LDA": 0.016}, "at_the_fault_r2SCAN": {"energy_for_each_cell_of_the_plane_meV": 6.7, "area_of_that_cell_ang2": 13.96, "on_the_coarser_mesh_mJ_per_m2": 7.7, "expansion_along_the_normal_ang": 0.008, "layers_by_cubic_or_hexagonal_stacking": "ccccchccccccccchcccc", "nearest_inequivalent_atoms": [{"element": "Al", "height_ang": -4.64, "stacking": "cubic", "neighbours_ang": "3 As at 2.476, 1 As at 2.508", "bader_charge_e": 2.08}, {"element": "As", "height_ang": -2.13, "stacking": "cubic", "neighbours_ang": "3 Al at 2.477, 1 Al at 2.508", "bader_charge_e": -2.09}, {"element": "Al", "height_ang": -1.26, "stacking": "hexagonal", "neighbours_ang": "3 As at 2.477, 1 As at 2.516", "bader_charge_e": 2.08}, {"element": "As", "height_ang": 1.26, "stacking": "hexagonal", "neighbours_ang": "3 Al at 2.475, 1 Al at 2.516", "bader_charge_e": -2.08}, {"element": "Al", "height_ang": 2.13, "stacking": "cubic", "neighbours_ang": "3 As at 2.475, 1 As at 2.508", "bader_charge_e": 2.09}, {"element": "As", "height_ang": 4.63, "stacking": "cubic", "neighbours_ang": "3 Al at 2.475, 1 Al at 2.508", "bader_charge_e": -2.08}]}, "perfect_crystal_r2SCAN": {"space_group": "F-43m (216)", "unstrained_cell_to_which_the_indices_refer": {"a_ang": 5.679, "b_ang": 5.679, "c_ang": 5.679, "alpha": 90.0, "beta": 90.0, "gamma": 90.0}, "bulk_modulus_at_fixed_shape_and_sites_GPa": 76, "unstrained_gap_eV": 1.81, "stress_xx_yy_zz_GPa_tension_positive": [1.0, 1.0, 4.3], "atoms": [{"element": "As", "neighbours_ang": "3 Al at 2.476, 1 Al at 2.509", "bader_charge_e": -2.08}, {"element": "Al", "neighbours_ang": "3 As at 2.476, 1 As at 2.509", "bader_charge_e": 2.08}]}, "structure_r2SCAN": {"space_group": "P6_3mc (186)", "cell_ang": [[4.016, 0.0, 0.0], [2.008, 3.478, 0.0], [0.0, 0.0, 67.557]], "atoms_ang": ["Al 0.000 0.000 -0.008", "As 0.000 0.000 2.501", "Al 4.016 2.318 3.369", "As 4.016 2.318 5.878", "Al 2.008 1.159 6.746", "As 2.008 1.159 9.255", "Al 0.000 0.000 10.123", "As 0.000 0.000 12.632", "Al 4.016 2.318 13.500", "As 4.016 2.318 16.008", "Al 2.008 1.159 16.880", "As 2.008 1.159 19.396", "Al 4.016 2.318 20.264", "As 4.016 2.318 22.772", "Al 0.000 0.000 23.639", "As 0.000 0.000 26.148", "Al 2.008 1.159 27.016", "As 2.008 1.159 29.525", "Al 4.016 2.318 30.393", "As 4.016 2.318 32.902", "Al 0.000 0.000 33.770", "As 0.000 0.000 36.279", "Al 2.008 1.159 37.147", "As 2.008 1.159 39.656", "Al 4.016 2.318 40.524", "As 4.016 2.318 43.033", "Al 0.000 0.000 43.901", "As 0.000 0.000 46.410", "Al 2.008 1.159 47.278", "As 2.008 1.159 49.786", "Al 4.016 2.318 50.659", "As 4.016 2.318 53.175", "Al 2.008 1.159 54.042", "As 2.008 1.159 56.550", "Al 0.000 0.000 57.418", "As 0.000 0.000 59.927", "Al 4.016 2.318 60.795", "As 4.016 2.318 63.304", "Al 2.008 1.159 64.172", "As 2.008 1.159 66.681"]}, "run_times": ["r²SCAN relaxation of the perfect crystal, in the DFT code (2 atoms): 7 s on 8 vCPUs (AMD EPYC).", "r²SCAN relaxation of a fault, with single points of it and of the perfect crystal, in the DFT code (40 atoms): 363 s on 16 vCPUs (AMD EPYC 9755).", "HSE06 single points on r²SCAN's structures, in the DFT code (40 atoms): 496 s on 16 vCPUs (AMD EPYC).", "PBEsol search for the perfect crystal's volume, in the DFT code (2 atoms): 4 s on 8 vCPUs (AMD EPYC).", "PBEsol single points on r²SCAN's structures, in the DFT code (40 atoms): 176 s on 16 vCPUs (Intel Xeon).", "LDA search for the perfect crystal's volume, in the DFT code (2 atoms): 10 s on 8 vCPUs (Intel Xeon).", "LDA single points on r²SCAN's structures, in the DFT code (40 atoms): 175 s on 16 vCPUs (Intel Xeon).", "TASK single points on r²SCAN's structures, in the DFT code (40 atoms): 314 s on 16 vCPUs (AMD EPYC)."]}